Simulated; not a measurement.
{"formula": "Sr7Au5", "space_group": "C2/m", "property": "Bader charges", "method": {"name": "r²SCAN, with Bader's analysis of the density", "program": "our DFT code", "known_error": "In our tests on over 100 crystals, our DFT code's and VASP's mean charges of an element differed by 0.01 e in the median, and by about 0.3 e at most, in perchlorates, where our DFT code's match a calculation with all the electrons."}, "notes": ["Sites are numbered by element in the order of the structure's list, and are given only where an element's atoms differ by 0.05 e or more.", "A Bader charge is not an oxidation state: in a salt it's usually smaller, and in an alloy it also counts how the atoms share the space.", "Our own script averages the atoms' charges, and gives any maximum of the density on a bond between two like atoms of a non-metal or metalloid to those atoms.", "Electrons between the atoms, as in an electride, count as an atom's unless the density has a maximum there.", "The values leave out spin–orbit coupling."], "values": {"mean_charges_e": {"Sr": 1.29, "Au": -1.81}, "charges_of_unlike_sites_e": {"Au1": -1.78, "Au2": -1.88, "Au3": -1.74}, "mean_basin_volumes_Å3": {"Sr": 24.1, "Au": 50.3}}, "structure": {"cell": {"a": 14.814, "b": 4.352, "c": 13.48, "beta": 104.89}, "sites": [["Sr", "2a", 0, 0, 0], ["Sr", "4i", 0.1559, 0, 0.5488], ["Sr", "4i", 0.2425, 0, 0.8563], ["Sr", "4i", 0.4612, 0, 0.7161], ["Au", "2d", 0, 0.5, 0.5], ["Au", "4i", 0.2013, 0, 0.3112], ["Au", "4i", 0.3829, 0, 0.0769]], "relaxed_in": "r²SCAN", "starting_structure": "a calculated one from the Alexandria database"}, "ground_state": {"method": "r²SCAN", "program": "our DFT code", "energy_above_hull_meV_per_atom": 40, "magnetic_order": "none"}, "notes_on_the_results": {"notes": ["The remaining notes are on the crystal's structure and ground state.", "Spin–orbit coupling takes the ground state's density of states at the Fermi level from 0.51 to 0.39 per eV per atom."]}, "run_times": {"this_property": ["Our DFT code, r²SCAN single point with Bader charges (12 atoms, 225 k-points): 28 s on 16 vCPUs (Intel Xeon)."]}}